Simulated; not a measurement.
{"material": "amorphous SiO₂/largely crystalline HfO₂ with an oxide layer of 50% Na and 50% Nb", "family": "dipole layers between amorphous silica and largely crystalline hafnia", "design": {"dopant": "Na", "codopant": "Nb", "share": 50}, "added_cations_1e14_per_cm2": {"Na": 3.63, "Nb": 3.63}, "method": "Learned potentials made this structure. NEP89 quenched the two films, and PET-MAD relaxed them, and then, with every mass set to 25 u, melted the middle of the stack at 5000 K, held it at 3200 K for 4.5 ps, cooled it to 1400 K in 9 ps and then to 100 K, and relaxed it. r²SCAN at 500 eV (PAW, Γ point, dipole correction) then relaxed it for up to 12 steps, towards 0.12 eV/Å. Atoms tagged 0 stayed where the potentials put them, and those tagged 2 moved as one body. The undoped stacks' and crystalline oxides' values were calculated beforehand in the DFT code, with the same PAW files. A threshold shift is the vacuum step of a blank, which is the same stack with a layer of HfO₂, less this stack's.", "check_against_measurements": "This method missed its check: for six elements, differences between mean shifts were 0.32 V off, where 0.25 was allowed and predicting no change gives 0.44. That supports a large change's direction, and not its size. The other quantities are unchecked. No measured shift was compared for Na. No measured shift was compared for Nb.", "limits": "There is no silicon channel, gate metal or fixed charge, and the layer was put at the interface by hand. The potentials have no explicit long-range electrostatics. PET-MAD's energies favour large dipoles more than r²SCAN's do, so it probably exaggerates differences between layers. The slab's free faces can set its gap. The melt's height is fixed by an assumed volume for each oxide, which the added thickness mostly repeats.", "note": "This is one small glass. Its step scatters from glass to glass by 0.6 to 1.2 V, depending on the layer, so only the mean of many is a prediction. A state's shares are as the DFT code divides it among the atoms, and another division would give other shares.", "zero_of_the_shifts": "The blank only adds HfO₂ to HfO₂, which should shift nothing, yet its vacuum step lies 0.26 ± 0.05 V from that of the stack with no layer, for an unknown cause. So the zero of these shifts is unsure by about that much, and those from the blank were mostly more negative than the measured ones.", "threshold_shift_of_all_cells_V": {"mean": -1.181, "standard_error": 0.086, "cells": 126, "mean_from_the_stack_with_no_layer": -0.92}, "r2SCAN": {"vacuum_step_hafnia_less_silica_eV": 0.083, "slab_gap_eV": 3.718, "highest_filled_state_shares": {"Si": 0.0, "O": 0.93, "Hf": 0.06, "Nb": 0.0, "Na": 0.0}, "lowest_empty_state_shares": {"Si": 0.0, "O": 0.32, "Hf": 0.07, "Nb": 0.61, "Na": 0.0}, "threshold_shift_V": -2.057, "largest_force_left_eV_per_angstrom": 0.117, "dopants": {"Na": {"effective_coordination_number": 5.06, "oxygen_bond_angstrom": 2.425, "share_of_its_oxygens_on_Si": 0.5, "share_of_its_oxygens_on_Hf": 0.5}, "Nb": {"effective_coordination_number": 5.03, "oxygen_bond_angstrom": 1.944, "share_of_its_oxygens_on_Si": 0.38, "share_of_its_oxygens_on_Hf": 0.62}}, "Si_O_Si_bridges": 43, "oxygens_on_one_Si": 10, "O_O_bonds": 0}, "structure_from_the_learned_potentials": {"cell_angstrom": [10.5, 10.5, 29.0], "elements": "Si Si O O O Si O Si Si O O Si O O Si O O O O O O Si O O Si Si Si Si O O O Si O O O O Si O Si O O O O O Si O O O Si O O Si O Si O O Si O O O Si O Si O O O O O Si O Si O O O O Hf O Hf O Hf O O Hf O Hf Hf O O Hf O O O Hf O Hf O Hf O O O Hf O Hf O Hf Hf O Hf O O O O O O O O O O O O Hf O O O O Hf Hf O O Hf O O O Hf Hf Hf O Hf O O Hf O O O O O O Nb Na O O O Na O O Nb Na O O Nb Nb Na O O", "tags": "01101100010001111011011010111101100111011111110010010011101000001100010021211111222212222112121221111122111221211121212122121212122221222111221111111111111111111111", "positions_angstrom": [[5.265, 9.789, 6.223], [7.59, 5.729, 9.317], [3.126, 4.114, 12.135], [4.364, 3.748, 6.628], [8.645, 5.092, 10.405], [1.646, 3.482, 12.261], [2.082, 4.79, 7.278], [4.171, 7.804, 8.236], [0.012, 1.104, 6.95], [3.499, 9.951, 11.988], [4.382, 6.175, 7.956], [0.307, 8.926, 5.958], [2.952, 1.602, 7.433], [8.837, 3.535, 14.209], [8.991, 9.072, 11.121], [8.548, 1.538, 12.675], [6.711, 6.026, 12.864], [5.263, 8.869, 7.6], [9.57, 2.519, 10.398], [8.546, 0.044, 10.607], [6.665, 4.502, 8.748], [3.698, 8.43, 11.399], [1.807, 2.927, 9.158], [0.81, 10.486, 6.061], [9.024, 1.903, 14.192], [8.231, 9.89, 6.195], [1.005, 8.272, 12.776], [6.58, 7.179, 11.788], [1.804, 1.848, 11.9], [1.592, 8.937, 14.104], [0.596, 0.721, 8.448], [8.419, 1.597, 11.074], [0.284, 4.178, 18.525], [3.448, 6.298, 5.587], [4.139, 8.991, 5.297], [7.78, 8.339, 11.914], [3.084, 0.929, 11.465], [7.076, 2.268, 10.47], [2.056, 1.378, 8.766], [2.214, 7.803, 11.712], [9.425, 8.249, 9.754], [8.361, 0.878, 15.269], [6.679, 6.756, 10.19], [10.169, 5.73, 15.628], [9.921, 4.098, 10.279], [4.395, 1.825, 11.639], [1.498, 8.148, 5.167], [10.365, 4.466, 8.754], [9.033, 4.581, 15.501], [6.758, 9.815, 5.536], [2.825, 8.132, 7.378], [6.109, 3.27, 9.648], [8.307, 6.558, 8.047], [2.994, 7.885, 5.77], [3.811, 8.214, 9.759], [2.749, 0.496, 9.893], [4.568, 3.406, 12.02], [8.932, 0.849, 6.587], [10.439, 9.157, 11.866], [9.318, 9.075, 5.269], [3.603, 5.219, 6.848], [0.397, 2.699, 6.839], [4.455, 2.186, 7.234], [5.073, 0.924, 6.397], [5.213, 4.077, 10.703], [0.614, 4.325, 11.33], [5.297, 2.321, 8.633], [10.45, 8.149, 7.376], [1.056, 3.74, 7.948], [5.089, 7.883, 11.986], [9.045, 8.014, 8.206], [8.076, 9.159, 7.628], [2.082, 5.704, 23.773], [3.704, 10.107, 18.144], [9.078, 5.703, 23.77], [2.113, 3.325, 18.287], [9.094, 9.783, 20.204], [3.857, 6.039, 19.756], [3.676, 7.594, 18.427], [7.548, 0.524, 19.591], [9.071, 2.894, 23.829], [2.077, 0.453, 23.779], [0.329, 1.745, 23.407], [0.333, 0.491, 21.824], [8.828, 3.241, 18.609], [9.085, 9.582, 22.31], [9.083, 0.454, 23.781], [0.328, 3.218, 22.021], [3.83, 6.993, 23.405], [9.936, 8.897, 15.907], [4.061, 2.478, 18.647], [5.58, 8.143, 23.832], [7.374, 6.003, 19.796], [5.576, 0.453, 23.766], [3.764, 6.817, 16.424], [7.338, 0.486, 21.823], [2.081, 4.331, 22.302], [0.629, 7.086, 17.947], [1.938, 7.133, 20.031], [2.059, 9.807, 20.168], [5.609, 3.713, 18.021], [5.548, 10.267, 20.07], [9.075, 4.328, 22.304], [7.316, 5.74, 21.823], [0.254, 5.899, 19.645], [3.602, 0.776, 19.702], [1.787, 1.812, 19.629], [5.573, 4.333, 22.306], [2.082, 2.895, 23.83], [9.052, 6.995, 19.618], [2.08, 8.145, 23.831], [2.531, 3.819, 16.39], [2.238, 6.344, 15.251], [0.551, 9.845, 18.113], [7.334, 8.464, 22.02], [6.901, 2.272, 18.735], [5.575, 5.701, 23.784], [9.138, 1.928, 20.219], [3.818, 0.484, 21.818], [2.348, 4.599, 19.99], [5.581, 9.575, 22.302], [5.573, 2.893, 23.83], [7.369, 4.795, 18.215], [3.831, 8.46, 22.013], [3.144, 1.554, 14.602], [3.825, 1.744, 23.399], [10.125, 0.383, 16.364], [3.827, 3.208, 22.005], [8.996, 4.575, 20.237], [7.329, 6.993, 23.407], [0.333, 8.464, 22.01], [0.334, 5.741, 21.818], [7.323, 3.213, 22.011], [0.122, 0.608, 19.714], [0.333, 6.997, 23.401], [2.082, 9.581, 22.304], [3.834, 5.737, 21.822], [5.386, 8.912, 18.318], [9.14, 3.477, 16.652], [5.785, 3.75, 16.049], [7.326, 1.747, 23.401], [9.085, 8.143, 23.833], [7.695, 5.504, 15.397], [1.192, 3.67, 13.776], [4.132, 5.243, 17.861], [2.252, 8.378, 16.569], [9.254, 1.095, 18.04], [1.862, 8.47, 18.502], [7.296, 9.279, 15.52], [4.847, 6.09, 14.886], [5.844, 7.308, 19.539], [0.089, 1.484, 14.598], [3.319, 9.932, 15.292], [5.185, 8.305, 16.404], [5.493, 4.682, 20.12], [0.677, 7.358, 15.349], [9.133, 8.448, 18.059], [1.227, 1.687, 16.908], [5.52, 3.538, 13.286], [1.833, 2.546, 15.21], [6.126, 4.891, 14.523], [1.304, 8.794, 9.452], [0.164, 7.069, 13.457], [7.189, 9.709, 18.048]]}, "structure_after_r2SCAN": {"cell_angstrom": [10.5, 10.5, 29.0], "elements": "Si Si O O O Si O Si Si O O Si O O Si O O O O O O Si O O Si Si Si Si O O O Si O O O O Si O Si O O O O O Si O O O Si O O Si O Si O O Si O O O Si O Si O O O O O Si O Si O O O O Hf O Hf O Hf O O Hf O Hf Hf O O Hf O O O Hf O Hf O Hf O O O Hf O Hf O Hf Hf O Hf O O O O O O O O O O O O Hf O O O O Hf Hf O O Hf O O O Hf Hf Hf O Hf O O Hf O O O O O O Nb Na O O O Na O O Nb Na O O Nb Nb Na O O", "tags": "01101100010001111011011010111101100111011111110010010011101000001100010021211111222212222112121221111122111221211121212122121212122221222111221111111111111111111111", "positions_angstrom": [[5.265, 9.789, 6.223], [7.579, 5.737, 9.319], [3.092, 4.135, 12.118], [4.364, 3.748, 6.628], [8.638, 5.108, 10.4], [1.616, 3.505, 12.276], [2.082, 4.79, 7.278], [4.171, 7.804, 8.236], [0.012, 1.104, 6.95], [3.454, 9.966, 11.99], [4.382, 6.175, 7.956], [0.307, 8.926, 5.958], [2.952, 1.602, 7.433], [8.721, 3.66, 14.208], [8.981, 9.091, 11.122], [8.51, 1.637, 12.672], [6.626, 6.055, 12.862], [5.263, 8.869, 7.6], [9.544, 2.528, 10.367], [8.528, 0.068, 10.634], [6.665, 4.502, 8.748], [3.669, 8.449, 11.402], [1.814, 2.93, 9.149], [0.81, 10.486, 6.061], [8.91, 2.028, 14.204], [8.231, 9.89, 6.195], [0.97, 8.3, 12.791], [6.557, 7.202, 11.784], [1.774, 1.868, 11.916], [1.533, 8.997, 14.109], [0.596, 0.721, 8.448], [8.399, 1.625, 11.076], [0.05, 4.318, 18.554], [3.448, 6.298, 5.587], [4.139, 8.991, 5.297], [7.776, 8.339, 11.895], [3.055, 0.95, 11.484], [7.052, 2.276, 10.468], [2.056, 1.378, 8.766], [2.192, 7.813, 11.737], [9.411, 8.273, 9.748], [8.201, 1.03, 15.272], [6.663, 6.766, 10.181], [9.996, 5.853, 15.65], [9.906, 4.104, 10.274], [4.366, 1.845, 11.666], [1.498, 8.148, 5.167], [10.365, 4.466, 8.754], [8.879, 4.695, 15.512], [6.758, 9.815, 5.536], [2.825, 8.132, 7.378], [6.092, 3.28, 9.653], [8.307, 6.558, 8.047], [2.994, 7.885, 5.77], [3.769, 8.22, 9.75], [2.75, 0.523, 9.905], [4.537, 3.429, 12.03], [8.932, 0.849, 6.587], [10.44, 9.187, 11.836], [9.318, 9.075, 5.269], [3.603, 5.219, 6.848], [0.397, 2.699, 6.839], [4.455, 2.186, 7.234], [5.073, 0.924, 6.397], [5.185, 4.079, 10.701], [0.595, 4.33, 11.319], [5.297, 2.321, 8.633], [10.45, 8.149, 7.376], [1.056, 3.74, 7.948], [5.083, 7.941, 11.95], [9.045, 8.014, 8.206], [8.076, 9.159, 7.628], [1.833, 5.843, 23.803], [3.447, 10.217, 18.178], [8.828, 5.842, 23.8], [1.87, 3.444, 18.343], [8.85, 9.916, 20.227], [3.637, 6.165, 19.79], [3.455, 7.717, 18.468], [7.306, 0.658, 19.621], [8.821, 3.033, 23.859], [1.827, 0.592, 23.809], [0.079, 1.884, 23.437], [0.083, 0.63, 21.854], [8.595, 3.374, 18.62], [8.835, 9.722, 22.34], [8.833, 0.594, 23.811], [0.078, 3.357, 22.051], [3.58, 7.132, 23.435], [9.806, 9.04, 15.886], [3.823, 2.602, 18.703], [5.33, 8.282, 23.862], [7.146, 6.123, 19.825], [5.326, 0.592, 23.796], [3.594, 6.924, 16.453], [7.088, 0.625, 21.853], [1.831, 4.47, 22.332], [0.397, 7.225, 17.964], [1.694, 7.278, 20.06], [1.816, 9.928, 20.197], [5.377, 3.824, 18.057], [5.298, 10.399, 20.092], [8.826, 4.468, 22.334], [7.066, 5.879, 21.853], [0.01, 6.037, 19.668], [3.35, 0.892, 19.732], [1.538, 1.932, 19.661], [5.323, 4.472, 22.336], [1.833, 3.034, 23.86], [8.812, 7.13, 19.627], [1.83, 8.284, 23.861], [2.355, 3.92, 16.451], [2.067, 6.42, 15.301], [0.327, 9.973, 18.134], [7.085, 8.603, 22.05], [6.674, 2.384, 18.732], [5.326, 5.84, 23.814], [8.892, 2.06, 20.23], [3.568, 0.623, 21.848], [2.112, 4.738, 20.01], [5.331, 9.714, 22.332], [5.323, 3.032, 23.86], [7.134, 4.911, 18.238], [3.581, 8.599, 22.042], [3.04, 1.643, 14.685], [3.575, 1.883, 23.429], [9.94, 0.515, 16.406], [3.577, 3.347, 22.035], [8.755, 4.708, 20.26], [7.08, 7.132, 23.437], [0.083, 8.603, 22.04], [0.085, 5.88, 21.848], [7.073, 3.352, 22.041], [-0.126, 0.728, 19.748], [0.083, 7.136, 23.431], [1.832, 9.72, 22.334], [3.584, 5.876, 21.851], [5.153, 9.039, 18.377], [8.964, 3.586, 16.662], [5.574, 3.864, 16.077], [7.076, 1.886, 23.431], [8.835, 8.282, 23.863], [7.521, 5.592, 15.43], [1.135, 3.728, 13.773], [3.942, 5.383, 17.889], [2.058, 8.473, 16.597], [9.034, 1.22, 18.059], [1.644, 8.594, 18.536], [7.015, 9.563, 15.624], [4.681, 6.208, 14.878], [5.611, 7.433, 19.592], [-0.043, 1.599, 14.636], [3.195, 10.041, 15.406], [4.972, 8.44, 16.448], [5.263, 4.805, 20.149], [0.53, 7.472, 15.377], [8.905, 8.586, 18.06], [1.043, 1.792, 16.94], [5.456, 3.584, 13.314], [1.711, 2.636, 15.262], [5.958, 4.985, 14.563], [1.282, 8.749, 9.519], [0.082, 7.133, 13.461], [6.95, 9.843, 18.07]]}, "run_times": ["melt and quench of 2 cells with the learned potential PET-MAD, 64 runs (164 atoms): 2,143 to 8,063 s each on 4 vCPUs (AMD EPYC, Intel Xeon).", "r²SCAN relaxation, 127 runs (164 atoms): 98 to 1,112 s each on 16 vCPUs (AMD EPYC, Intel Xeon).", "HSE06 single point, 3 runs (164 atoms): 463 to 929 s each on 16 vCPUs (AMD EPYC, Intel Xeon)."]}